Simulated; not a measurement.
{"formula": "Mn(CO3)2", "space_group": "R-3", "property": "refractive index and optical absorption", "method": {"name": "r²SCAN+U+rVV10 by independent particles, moved to HSE06's gap, without excitons, local fields, phonons or spin–orbit coupling", "program": "dft", "known_error": "We have no test on magnets, and in our tests on 54 other crystals with direct gaps over 1.2 eV, it missed the refractive index measured below the gap by 3% on average."}, "notes": ["In a magnet one shift for all transitions is crude, and those within an ion's own shell, which colour many such crystals, are missing. Local fields would lower the index and the absorption most for light polarised perpendicular to its layers. In our tests on four layered semiconductors, that index less the one within the layers was 0.2 to 0.6 too high, so a large birefringence may be half the real one, and a small one many times too small or of the wrong sign.", "The onsets share the error of HSE06's gap. In our tests on 44 magnetic insulators of 3d metals, HSE06 missed the measured gap, mostly an edge of absorption, by 0.7 eV on average, and was usually too wide.", "Coordinates of k are in the reciprocal axes of the conventional cell.", "The remaining notes are on the crystal's structure and ground state.", "In our tests on oxides, the gap in r²SCAN with a U missed measured ones by 0.5 eV on average, and was about as often too wide as too narrow.", "r²SCAN+U+rVV10 can choose the wrong magnetic order, or give one to a crystal that really has none."], "caution": "The crystal's structure or ground state is in some doubt; see the notes after the results.", "values": {"refractive_index_at_long_wavelengths": 2.17, "electronic_permittivity": 4.7, "refractive_index_at_589_nm": 2.34, "refractive_index_at_589_nm_by_polarisation": {"across c": 2.52, "along c": 1.94}, "birefringence_at_long_wavelengths": 0.479, "birefringence_at_589_nm": 0.583, "abbe_number": 7.3, "onset_of_direct_absorption_at_1_per_μm_eV": 3.24, "onset_above_band_gap_eV": 0.02, "onset_of_direct_absorption_at_10_per_μm_eV": 3.26, "direct_absorption_at_589_nm_per_μm": 0, "efficiency_of_an_ideal_solar_cell_0.5_μm_thick_by_direct_absorption_percent": 2.6}, "structure": {"cell": {"a": 4.545, "c": 15.064}, "sites": [["Mn", "3a", 0, 0, 0], ["C", "6c", 0, 0, 0.262], ["O", "18f", 0.0298, 0.2955, 0.7394]], "relaxed_in": "r²SCAN+U+rVV10 (U = 1.7 eV on Mn)", "starting_structure": "a calculated one from the Alexandria database"}, "ground_state": {"method": "r²SCAN+U+rVV10", "program": "dft", "energy_above_hull_meV_per_atom": 59, "magnetic_order": "ferromagnetic", "kind_of_order_is_decided_in_this_method": false}, "notes_on_the_results": {"notes": ["Every transition is moved up by 1.06 eV, which makes the least direct gap 3.24 eV, as in HSE06. That is also its band gap, to within 0.02 eV.", "The transition across r²SCAN+U+rVV10's least direct gap, at a point near k = (0.58, −0.42, 0.67), is weak: its Kane energy 2|p|²/m is 0.17 eV, as a mean over polarisations (0.06 across c and 0.38 along c). The first transition at that point whose mean Kane energy is 1 eV or more lies 2.97 eV higher. But absorption is strong just above that gap, so the transition across the least direct gap doesn't describe the edge.", "Up to 10 eV, the mean ε₂, smoothed by 0.1 eV, has peaks of 8.1 at 3.5 eV, 5.3 at 5.2 eV, 1.5 at 7.2 eV and 2.9 at 9.7 eV.", "The remaining notes are on the crystal's structure and ground state.", "Learned potentials relaxed some other structures of this formula and put them higher, and DFT didn't calculate them, so one may still be lower.", "The magnetic order is undecided, since the lowest states are too close to rank with confidence."]}, "run_times": {"this_property": ["HSE06 single point with band energies (9 atoms, 81 k-points, bands at 5 k-points, spin-polarised): 14 s on 16 vCPUs (AMD EPYC).", "r²SCAN+U+rVV10 single point with independent-particle optics (9 atoms, 8×8×8 k-mesh, 59 bands, k·p interpolation between the k-points, spin-polarised): 17 s on 16 vCPUs (AMD EPYC).", "r²SCAN+U+rVV10 single point with independent-particle optics (9 atoms, 8×8×8 k-mesh, 1 k-point for the optics, 18 empty bands, spin-polarised): 19 s on 16 vCPUs (AMD EPYC).", "Together these used 13 vCPU-minutes."]}}